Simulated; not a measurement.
{"formula": "Hg2VO3(PO4)", "space_group": "Cm", "property": "Bader charges", "method": {"name": "r²SCAN, with Bader's analysis of the density", "program": "our DFT code", "known_error": "In our tests on over 100 crystals, our DFT code's and VASP's mean charges of an element differed by 0.01 e in the median, and by about 0.3 e at most, in perchlorates, where our DFT code's match a calculation with all the electrons."}, "notes": ["Sites are numbered by element in the order of the structure's list, and are given only where an element's atoms differ by 0.05 e or more.", "A Bader charge is not an oxidation state: in a salt it's usually smaller, and in an alloy it also counts how the atoms share the space.", "Our own script averages the atoms' charges, and gives any maximum of the density on a bond between two like atoms of a non-metal or metalloid to those atoms.", "The values leave out spin–orbit coupling.", "The remaining notes are on the crystal's structure and ground state.", "In our tests on thirteen oxides of pentavalent V, the gap in r²SCAN was from 13% narrower than the measured one to 30% wider, and more often wider."], "structure": {"cell": {"a": 7.193, "b": 9.083, "c": 4.808, "beta": 103.36}, "sites": [["Hg", "4b", 0, 0.1968, 0], ["V", "2a", 0.3021, 0, 0.5783], ["P", "2a", 0.7286, 0, 0.4043], ["O", "2a", 0.1397, 0, 0.2608], ["O", "2a", 0.5347, 0, 0.5029], ["O", "2a", 0.8912, 0, 0.6736], ["O", "4b", 0.2338, 0.3597, 0.2282], ["O", "4b", 0.2761, 0.152, 0.7671]], "relaxed_in": "r²SCAN", "starting_structure": "a calculated one from the Open Quantum Materials Database"}, "values": {"mean_charges_e": {"Hg": 1.26, "V": 2.28, "P": 3.87, "O": -1.24}, "charges_of_unlike_sites_e": {"O1": -0.98, "O2": -1.42, "O3": -1.44, "O4": -1.44, "O5": -0.97}, "mean_basin_volumes_Å3": {"Hg": 18.8, "V": 7.6, "P": 2.8, "O": 15.0}}, "ground_state": {"method": "r²SCAN", "program": "our DFT code", "energy_above_hull_meV_per_atom": 13, "magnetic_order": "none"}, "run_times": {"this_property": ["Our DFT code, r²SCAN single point with Bader charges (11 atoms, 288 k-points): 59 s on 4 vCPUs (Intel Xeon)."]}}